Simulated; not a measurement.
{"formula": "CsPb2Br5", "space_group": "I4/mcm", "property": "an insulator's gap by GW with its levels iterated, and r²SCAN's screening held", "method": {"name": "evGW₀, starting from the crystal as relaxed in r²SCAN+rVV10", "program": "VASP 6.6.1; our DFT code", "as_run": ["evGW₀, by VASP on top of our DFT code's G₀W₀, on the structure that r²SCAN+rVV10 relaxed in our DFT code, without spin–orbit coupling or phonons. The levels in G are iterated, while the orbitals and the screening stay r²SCAN's."], "by_quantity": ["band gap, least direct gap: evGW₀"], "in_general": "The quasiparticle levels are put back into the Green's function until they reproduce themselves, while the orbitals and the screening stay r²SCAN's. That suits s and p semiconductors, and fails where r²SCAN's bands are poor. Spin–orbit coupling and phonons are left out. On nine simple solids it missed measured gaps, with phonons' effect removed, by 0.1 eV on average and 0.4 at worst. Our DFT code calculates the first step and VASP the further cycles. Our own scripts extrapolate the first step in plane waves and k-points, add the cycles' change, and interpolate onto denser bands."}, "notes": ["evGW₀, by VASP on top of our DFT code's G₀W₀, on the structure that r²SCAN+rVV10 relaxed in our DFT code, without spin–orbit coupling or phonons. The levels in G are iterated, while the orbitals and the screening stay r²SCAN's."], "structure": {"cell": {"a": 8.452, "c": 14.983}, "sites": [["Cs", "4a", 0, 0, 0.25], ["Pb", "8h", 0.1653, 0.6653, 0], ["Br", "4c", 0, 0, 0], ["Br", "16l", 0.1527, 0.6527, 0.3691]], "relaxed_in": "r²SCAN+rVV10", "starting_structure": "a calculated one from the Materials Project"}, "values": {"band_gap_by_evGW₀_in_eV": 4.96, "least_direct_gap_by_evGW₀_in_eV": 5.2}, "notes_on_the_results": {"notes": ["Band gap by evGW₀: 4.96 eV, indirect, from a point near k = (0.53, 0, 0.02) to the zone-boundary point k = (0, 0, 1). The least direct gap is 5.20 eV, at a point near k = (0.09, 0.09, 0.93). Here k is in the reciprocal axes of the conventional cell.", "Between the two edge states r²SCAN gives a gap of 3.43 eV, one step of GW from it gives 4.81 and evGW₀ gives 4.96.", "One step keeps only the share Z of the correction, 0.78 at the top and 0.82 at the bottom, and iterating the levels restores part of the rest.", "Convergence: the first step is our DFT code's, extrapolated in its k-mesh and basis, with a remainder that is fitted to higher cutoffs in small cells. What the cycles add to it is VASP's, on 4 k-points with the screening cut off at 100 eV. The numerical error is about ±0.10 eV, its largest part from the first step's extrapolations.", "Spin–orbit coupling narrows r²SCAN's gap by 0.60 eV, which isn't included."], "on_the_method": {"caveats": ["The numerical error is about ±0.10 eV, its largest part from the first step's extrapolations."], "uncertainty_of_the_calculation": {"band gap": "0.1 eV"}}}, "run_times": {"this_calculation": ["Our DFT code, G₀W₀@r²SCAN quasiparticle energies with their ground state, 3 runs (16 atoms): from 15 s (1 k-point, 1,287 bands, 100 eV screening cutoff) to 56 s (1 k-point, 1,446 bands, 105 eV screening cutoff) on 4 vCPUs (AMD EPYC), summing to 1.9 min.", "Our DFT code, G₀W₀@r²SCAN quasiparticle energies with their ground state, 2 runs (16 atoms): 28 s (16 k-points, 1,287 bands, 100 eV screening cutoff) and 81 s (1 k-point, 2,714 bands, 165 eV screening cutoff) on 16 vCPUs (AMD EPYC).", "Our DFT code, G₀W₀@r²SCAN quasiparticle energies with their ground state (16 atoms, 1 k-point, 5,233 bands, 260 eV screening cutoff): 89 s on 60 vCPUs (AMD EPYC).", "Our DFT code, r²SCAN+rVV10 single point with band energies (16 atoms, 16 k-points, bands at 2 k-points): 7 s on 4 vCPUs (AMD EPYC).", "Our DFT code, r²SCAN single point, 2 runs (16 atoms): 6 s (16 k-points) and 13 s (75 k-points) on 4 vCPUs (AMD EPYC).", "Our DFT code, r²SCAN single point with band energies, 4 runs (16 atoms, 16 k-points): from 6 s (bands at 38 k-points) to 30 s (bands at 35 k-points) on 16 vCPUs, summing to 61 s.", "Our DFT code, r²SCAN single point with band energies (16 atoms, 16 k-points, bands at 4 k-points): 6 s on 4 vCPUs (AMD EPYC).", "Our DFT code, r²SCAN+SOC single point with band energies (16 atoms, 16 k-points, with a search for the band edges over many further k-points): 52 s on 16 vCPUs (Intel Xeon)."]}}